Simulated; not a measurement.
{"what": "The passage of one B atom through monolayer 1H-MoS₂ with two S vacancies, one in each face and as close as they can be.", "series": ["Non-metal atoms through monolayer 1H-MoS₂ with two S vacancies, one in each face and as close as they can be (the atom changes)", "B atoms through openings in monolayer 1H-MoS₂ (the opening changes)", "B atoms through sheets with two chalcogen vacancies, one in each face and as close as they can be (the sheet changes)"], "method": "Plane-wave PAW DFT in VASP 6.6.1, with Gaussian smearing of 0.01 eV, and a correction of the energy for the cell's dipole. Structures, and every value that names no other method, are from r²SCAN+rVV10 on Γ alone, at its own lattice constant. Structures, paths and vibrations are on quicker settings (450 eV, coarser grids and softer datasets), and the values under energies are single points at 500 eV. At each minimum and top the next lower total moment was tried too. So was the next higher, if the free guest and the empty sheet have that much, if moments were opposed, or if the gap for turning a spin was under 1.2 eV. Where a low-lying state had two or more unpaired electrons on separate atoms, one start with those opposed was tried as well. The values of HSE06+D3(BJ), rev-vdW-DF2, RPBE+D3(0) are single points at those structures, from r²SCAN+rVV10's lowest spin state and any of another total within 0.4 eV, and not their own minima or saddles. D3 is added by the library dftd3, with no three-body term. Each value under energies includes the change that r²SCAN+rVV10 gave on a shifted 2×2 k-mesh. The periodic cell is neutral, with one guest, and the sheet free-standing, with no substrate or field. Spin is collinear, with no spin–orbit coupling. Energies are static, with no zero-point or thermal terms, except where they say so.", "search": "The learned potential PET-MAD-S 1.6 proposed the structures: it dropped the atom on up to ten spots of each face (or of one, where they're alike) and put it at 16 random places in the sheet, all within 2.4 Å of the defect's middle, and relaxed 1 way through, of which 1 had its minima relaxed in DFT. The minima and tops given here were then relaxed in r²SCAN+rVV10, with every atom free and the cell fixed, by our own optimiser. A hop's images were roughly relaxed across it, each with a spring to its proposed place, and its saddle was then converged with no spring. A saddle's order was tested only in the guest's own vibrations. The atom was also dropped into the widest channel in r²SCAN+rVV10 itself, and straight over the potential's best landing if that lay within the sheet and no other drop had reached it. The path is the lowest over all those hops, which may be joined through copies by symmetry. Hops that looked far lower than the highest weren't climbed. No path was tried on which the atom stays behind in place of one of the sheet's, or carries one away, so a lower route may exist.", "lab_check": "This kind missed its only measured barrier: r²SCAN+rVV10 gives 4.2 eV for H through flat graphene, four times the 1.0 eV that one lab infers for it (Sun et al., arXiv:1912.09220), perhaps of another process. H's binding to graphene is within 3% of a value inferred from its lifetime on graphite, and Si's bond in graphene's vacancy within 4% of its imaged length. Six of seven observed sites or moments are right. The exception is H on h-BN, which is seen on B in a thin film, and here rests unbonded. Nothing is checked for the chalcogenides, or for a barrier at a defect.", "known_errors": "The search can miss a lower path or minimum. Two random cases that were searched again, harder and from another seed, gave the same within 1 meV, which is too few to say how often. The cell's size is still untested for atoms. The other functionals are at the main one's lattice constant, so part of their spread is strain. In graphene and h-BN, RPBE gains about 0.8 eV for each Å by which the sheet's bonds lengthen in all, which can be most of a low barrier, and rev-vdW-DF2 a third of that. ", "definitions": "A minimum counts if the guest has pulled none of the sheet's atoms from its place and lies within 3.2 Å of the defect's axis, or else only where no other was found. A landing is the lowest such one that an atom dropped from that side relaxed into, which can lie within the sheet, or any lower one on the paths at over 2.1 Å from the middle on that side, if the way from there has the same top. A barrier is the path's top over that landing, so it leaves out the energy to get away again afterwards. The binding energy is the free atom's and the empty sheet's, less that of the deepest minimum that counts, which needn't lie on the path. A height is over the sheet's middle plane, as that lies about the atom.", "empty_sheet": {"cell": "Mo27S52", "lattice_constant_A": 3.176, "faces_are_alike": true, "widest_straight_channel_radius_to_the_nuclei_A": 1.73, "cell_moment_muB": 0, "gap_between_the_cells_levels_at_Γ_eV": {"r²SCAN+rVV10": 1.19, "HSE06+D3(BJ)": 1.69}, "about": "It was relaxed from the lowest form that an earlier search, in our DFT code, had found from starts near the plain cut. One whose atoms have hopped to other sites could be lower.", "largest_move_as_the_opening_relaxed_A": 0.19}, "free_atom_moment_muB": {"r²SCAN+rVV10": 1.0, "HSE06+D3(BJ)": 1.0, "rev-vdW-DF2": 1.0, "RPBE+D3(0)": 1.0}, "outcome": "In r²SCAN+rVV10 the top lies 4.9 eV under the free atom, so the barrier and any rate are only those of moving between two bound sites, and not of getting free. In r²SCAN+rVV10 the opening holds the atom 2.7 eV more tightly than the perfect sheet's face does, so getting away costs more than passing.", "energies": {"barrier_from_above_eV": {"r²SCAN+rVV10": 0.65, "HSE06+D3(BJ)": 0.63, "rev-vdW-DF2": 0.69, "RPBE+D3(0)": 0.7}, "binding_energy_eV": {"r²SCAN+rVV10": 5.54, "HSE06+D3(BJ)": 5.93, "rev-vdW-DF2": 5.38, "RPBE+D3(0)": 5.23}, "top_over_the_free_atom_eV": {"r²SCAN+rVV10": -4.89, "HSE06+D3(BJ)": -5.3, "rev-vdW-DF2": -4.69, "RPBE+D3(0)": -4.53}, "deepest_minimum_over_an_adatom_on_the_perfect_sheet_eV": {"r²SCAN+rVV10": -2.74, "HSE06+D3(BJ)": -2.97, "rev-vdW-DF2": -2.7, "RPBE+D3(0)": -2.47}, "top_over_an_adatom_on_the_perfect_sheet_eV": {"r²SCAN+rVV10": -2.1, "HSE06+D3(BJ)": -2.34, "rev-vdW-DF2": -2.01, "RPBE+D3(0)": -1.77}}, "agreement": {"barrier_from_above": "The 4 functionals span 0.070 eV (11% of r²SCAN+rVV10's value), and agree on the sign.", "binding_energy": "The 4 functionals span 0.70 eV (13% of r²SCAN+rVV10's value), and agree on the sign.", "top_over_the_free_atom": "The 4 functionals span 0.77 eV (16% of r²SCAN+rVV10's value), and agree on the sign."}, "the_guest's_vibrations_per_cm": {"about": "Harmonic, and negative where imaginary. The sheet is held still, so the top's lowest, which is taken as the one along the path, can be real. Those under about 100, or 200 for H, are within the noise.", "at_the_landing_from_above": [464, 539, 653], "at_the_top": [-365, 700, 827]}, "what_zero_point_energy_would_add_to_the_barrier_eV": -0.01, "rates": {"about": "Passages a second of an atom at the upper landing, by harmonic transition-state theory with no tunnelling: the prefactor times exp(−barrier/kT). The prefactor has only the guest's own vibrations and zero-point energy, with the sheet held still and soft or imaginary modes taken as at least 50 cm⁻¹, so it's rough, by a factor of ten or more. It leaves out getting away on the far side, and the atom's leaving, pairing or etching the sheet by easier ways.", "at_25_C": {"log10_of_the_prefactor_per_s": 12.8, "log10_of_the_rate_per_s": {"r²SCAN+rVV10": 1.9, "HSE06+D3(BJ)": 2.2, "rev-vdW-DF2": 1.2, "RPBE+D3(0)": 1.0}, "spread_in_decades": 1.2}, "at_400_C": {"log10_of_the_prefactor_per_s": 12.9, "log10_of_the_rate_per_s": {"r²SCAN+rVV10": 8.0, "HSE06+D3(BJ)": 8.2, "rev-vdW-DF2": 7.7, "RPBE+D3(0)": 7.7}, "spread_in_decades": 0.5}}, "landing_from_above": {"height_A": 0.83, "nearest_neighbours_A": {"Mo": [2.02, 2.04, 2.11]}, "moment_in_the_guest's_paw_sphere_muB": 0.06, "guest_bader_charge_e": -0.5, "largest_move_of_a_sheet_atom_A": 0.26, "cell_moment_muB": {"r²SCAN+rVV10": 1.0, "HSE06+D3(BJ)": 1.0, "rev-vdW-DF2": 1.0, "RPBE+D3(0)": 1.0}, "gap_between_the_cells_levels_at_Γ_eV": {"r²SCAN+rVV10": 0.46, "HSE06+D3(BJ)": 0.85}}, "top_of_the_path": {"height_A": 0.0, "nearest_neighbours_A": {"Mo": [1.97, 1.99, 2.0]}, "moment_in_the_guest's_paw_sphere_muB": 0.03, "guest_bader_charge_e": -0.57, "largest_move_of_a_sheet_atom_A": 0.38, "sheet_bonds_opened": ["Mo–Mo from 2.84 to 3.46 Å", "Mo–Mo from 2.84 to 3.50 Å"], "cell_moment_muB": {"r²SCAN+rVV10": 1.0, "HSE06+D3(BJ)": 1.0, "rev-vdW-DF2": 1.0, "RPBE+D3(0)": 1.0}, "largest_opposed_moments_in_the_atoms'_spheres_muB": {"HSE06+D3(BJ)": [0.46, -0.11]}, "gap_between_the_cells_levels_at_Γ_eV": {"r²SCAN+rVV10": 0.42, "HSE06+D3(BJ)": 0.85}, "energy_of_deforming_the_sheet_alone_eV": 1.64}, "path": {"about": "From above to below, in r²SCAN+rVV10 on the quicker settings and the coarser mesh. Energies count from the landing from above, and the images' include the smearing's entropy. Images are only roughly relaxed, on springs, and can lie a few per cent over a saddle. Of two humps in a hop that mirror each other only one was climbed.", "steps": [{"minimum_eV": 0.0, "height_A": 0.83, "nearest_neighbours_A": {"Mo": [2.02, 2.04, 2.11]}}, {"hop": "climbed", "top_eV": 0.71, "images_height_A": [0.83, 0.41, -0.0, -0.41, -0.83], "images_eV": [0.0, 0.28, 0.71, 0.28, 0.0], "images_cell_moment_muB": [1.0, 1.0, 1.0, 1.0, 1.0]}, {"minimum_eV": 0.0, "height_A": -0.83, "nearest_neighbours_A": {"Mo": [2.02, 2.04, 2.11]}}], "crosses_this_far_from_the_axis_A": 0.1}, "structures": {"about": "Cartesian positions in Å, from r²SCAN+rVV10, of the guest and then of 24 of the sheet's atoms about its way.", "cell": [[14.29, 8.25, 0.0], [-14.29, 8.25, 0.0], [0.0, 0.0, 17.0]], "empty": ["Mo 3.12 -1.80 0.00", "Mo 1.42 0.82 0.00", "S 3.05 0.02 1.56", "S 3.05 0.02 -1.56", "Mo 4.72 0.92 0.00", "Mo -1.42 0.82 0.00", "Mo -3.15 3.62 0.00", "S -1.54 2.63 1.56", "S -1.54 2.63 -1.56", "Mo 0.00 3.60 0.00", "S 1.54 2.63 1.56", "S 1.54 2.63 -1.56", "Mo 3.15 3.62 0.00", "Mo -1.56 -4.54 0.00", "Mo -3.12 -1.80 0.00", "S -1.51 -2.65 1.56", "S -1.51 -2.65 -1.56", "Mo 1.56 -4.54 0.00", "Mo 0.00 -1.64 0.00", "S 1.51 -2.65 1.56", "S 1.51 -2.65 -1.56", "Mo -4.72 0.92 0.00", "S -3.05 0.02 1.56", "S -3.05 0.02 -1.56"], "landing_from_above": ["B -0.08 -0.08 0.85", "Mo 3.14 -1.83 0.02", "Mo 1.58 0.94 0.04", "S 3.14 0.01 1.57", "S 3.12 0.00 -1.55", "Mo 4.75 0.91 0.00", "Mo -1.60 0.99 0.02", "Mo -3.18 3.68 -0.01", "S -1.61 2.75 1.60", "S -1.57 2.76 -1.58", "Mo -0.01 3.64 0.02", "S 1.58 2.72 1.58", "S 1.56 2.72 -1.55", "Mo 3.16 3.67 0.00", "Mo -1.59 -4.59 -0.01", "Mo -3.14 -1.82 0.02", "S -1.54 -2.75 1.58", "S -1.58 -2.72 -1.57", "Mo 1.60 -4.60 -0.02", "Mo 0.04 -1.90 0.00", "S 1.57 -2.77 1.59", "S 1.61 -2.74 -1.58", "Mo -4.76 0.92 0.00", "S -3.14 0.03 1.58", "S -3.13 0.00 -1.55"], "top_of_the_path": ["B -0.02 -0.05 0.00", "Mo 3.14 -1.84 0.00", "Mo 1.66 1.03 0.00", "S 3.15 0.02 1.56", "S 3.15 0.02 -1.56", "Mo 4.78 0.91 0.00", "Mo -1.67 1.05 0.00", "Mo -3.19 3.71 0.00", "S -1.61 2.79 1.59", "S -1.61 2.79 -1.59", "Mo -0.01 3.66 0.00", "S 1.60 2.77 1.59", "S 1.60 2.77 -1.58", "Mo 3.18 3.70 0.00", "Mo -1.61 -4.63 0.00", "Mo -3.13 -1.83 0.00", "S -1.57 -2.79 1.59", "S -1.57 -2.79 -1.58", "Mo 1.62 -4.64 0.00", "Mo 0.02 -2.02 0.00", "S 1.59 -2.80 1.59", "S 1.59 -2.80 -1.59", "Mo -4.78 0.91 0.00", "S -3.15 0.03 1.56", "S -3.15 0.03 -1.56"]}, "run_times": ["r²SCAN+rVV10 relaxations of the perfect sheet's unit in VASP, at eight lattice constants (3 atoms): 1,317 s on 8 vCPUs (AMD EPYC).", "r²SCAN+rVV10 relaxation in VASP, with any trials of other spin states, 7 runs (79 to 80 atoms): 935 to 16,855 s each on 32 vCPUs (AMD EPYC, Intel Xeon).", "a search for resting places and paths, by the learned potential PET-MAD-S 1.6 (80 atoms): 207 s on 8 vCPUs (AMD EPYC).", "r²SCAN+rVV10 relaxation of one image across its path, in VASP, 3 runs (80 atoms): 3,153 to 4,321 s each on 16 vCPUs (Intel Xeon).", "r²SCAN+rVV10 search for a saddle in VASP, with the guest's vibrations and any trials of other spin states there (80 atoms): 6,082 s on 32 vCPUs (AMD EPYC).", "single points in VASP, with any trials of other spin states, by r²SCAN+rVV10, rev-vdW-DF2, RPBE+D3(0), 3 runs (79 to 80 atoms): 5,588 to 12,176 s each on 16 vCPUs (AMD EPYC, Intel Xeon).", "single points in VASP, with any trials of other spin states, by r²SCAN+rVV10, HSE06+D3(BJ), 3 runs (79 to 80 atoms): 3,960 to 6,095 s each on 32 vCPUs (AMD EPYC, Intel Xeon).", "single points in VASP, with any trials of other spin states, by r²SCAN+rVV10 (79 atoms): 4,368 s on 16 vCPUs (AMD EPYC).", "the guest's vibrations by finite differences, in r²SCAN+rVV10, in VASP (80 atoms): 3,664 s on 16 vCPUs (Intel Xeon).", "single points in VASP, with any trials of other spin states, by r²SCAN+rVV10, rev-vdW-DF2, RPBE+D3(0) (1 atoms): 1,488 s on 8 vCPUs (AMD EPYC).", "single points in VASP, with any trials of other spin states, by r²SCAN+rVV10, HSE06+D3(BJ) (1 atoms): 680 s on 8 vCPUs (AMD EPYC).", "single points in VASP, with any trials of other spin states, by r²SCAN+rVV10 (1 atoms): 112 s on 8 vCPUs (AMD EPYC)."]}